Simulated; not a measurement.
{"formula": "Y3In5", "space_group": "Cmcm", "property": "electric field gradients and quadrupole couplings", "method": {"name": "r²SCAN", "program": "dft", "known_error": "In our tests on 74 crystals, 83 quadrupole couplings of various elements lay typically 10% from the measured ones, and within 25% four times in five, though small ones can be far off."}, "notes": ["The gradients are for atoms at rest. Vzz is the tensor's principal value of largest size. A coupling is the size of eQVzz/h, for the isotope's tabulated quadrupole moment Q (Stone, IAEA, INDC(NDS)-0833, 2021). A site's number counts its element's sites in the structure's order.", "Spin–orbit coupling is left out, which can move the gradients at and beside In. In our tests it moved some heavy elements' by next to nothing, and Bi's in Bi₂Se₃ by over half."], "caution": "Some of these results are doubtful; see the notes after them.", "values": {"sites": {"Y1": {"Vzz_1e21_V_per_m2": -0.5, "asymmetry": 0.48}, "Y2": {"Vzz_1e21_V_per_m2": -2.22, "asymmetry": 0.99}, "In1": {"Vzz_1e21_V_per_m2": -8.69, "asymmetry": 0.44, "Vzz_axis": "along c", "isotope": "115In", "quadrupole_coupling_size_MHz": 162, "highest_NQR_line_MHz": 26.6}, "In2": {"Vzz_1e21_V_per_m2": 6.44, "asymmetry": 0.17, "Vzz_axis": "towards a neighbouring In", "isotope": "115In", "quadrupole_coupling_size_MHz": 120, "highest_NQR_line_MHz": 20.0}, "In3": {"Vzz_1e21_V_per_m2": 9.7, "asymmetry": 0.06, "Vzz_axis": "towards a neighbouring In", "isotope": "115In", "quadrupole_coupling_size_MHz": 181, "highest_NQR_line_MHz": 30.2}}}, "structure": {"cell": {"a": 9.879, "b": 8.059, "c": 10.364}, "sites": [["Y", "4c", 0, 0.1259, 0.25], ["Y", "8e", 0.2969, 0, 0], ["In", "4c", 0, 0.5097, 0.25], ["In", "8f", 0, 0.1904, 0.5467], ["In", "8g", 0.2156, 0.7918, 0.25]], "relaxed_in": "r²SCAN", "starting_structure": "a calculated one from the Materials Project"}, "ground_state": {"method": "r²SCAN", "program": "dft", "energy_above_hull_meV_per_atom": 0, "magnetic_order": "none"}, "notes_on_the_results": {"notes": ["By Löwdin's projections, In1's p orbital along the axis of Vzz holds 0.79 electrons, and the two across it 0.66 each on average; In2's p orbital along the axis of Vzz holds 0.68 electrons, and the two across it 0.80 each on average; In3's p orbital along the axis of Vzz holds 0.64 electrons, and the two across it 0.81 each on average. These counts move charge from anions to cations, so they compare only between sites with like neighbours, and to about 0.03 electron. In our tests an imbalance of under 0.2 electron followed the gradient poorly.", "At Y1 and Y2, a coarser mesh of k-points may change the gradient by up to a quarter, or by 0.04 × 10²¹ V/m² where it is small.", "Where the asymmetry is near 1, Vzz's sign and axis say little."]}, "run_times": {"this_property": ["r²SCAN single point with electric field gradients, 2 runs (16 atoms): 12 s (216 k-points) and 19 s (500 k-points) on 16 vCPUs (AMD EPYC).", "r²SCAN single point (16 atoms, 216 k-points): 22 s on 16 vCPUs (AMD EPYC).", "Together these used 14 vCPU-minutes."]}}